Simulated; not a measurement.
{"formula": "Ag2GeSe2S", "space_group": "Cmc2_1", "property": "effective masses", "method": {"name": "r²SCAN+rVV10 without spin–orbit coupling or phonons, as the bare bands' conductivity masses, averaged over each edge's carriers at 300 K", "program": "The DFT code and BoltzTraP2 26.3.1"}, "notes": ["A carrier's mass is the harmonic mean over directions.", "The distance to the next band is the least at one k-point, among the states within 0.1 eV of the edge.", "Coordinates of k are in the reciprocal axes of the conventional cell.", "The remaining notes are on the crystal's structure and ground state.", "r²SCAN+rVV10 puts Cu's and Ag's filled d levels too high, so such a compound's gap is typically 0.6 to 1.1 eV too narrow, and can close."], "caution": "Some of these results are doubtful; see the notes after them.", "structure": {"cell": {"a": 12.1, "b": 7.221, "c": 6.56}, "sites": [["Ag", "8b", 0.1374, 0.1487, 0], ["Ge", "4a", 0, 0.3443, 0.4753], ["Se", "8b", 0.1634, 0.1963, 0.3926], ["S", "4a", 0, 0.3654, 0.8348]], "relaxed_in": "r²SCAN+rVV10", "starting_structure": "a calculated one from the Alexandria database"}, "values": {"electron_mass_mₑ": 0.13, "electron_masses_by_direction_mₑ": {"along c": 0.095, "along b": 0.16, "along a": 0.18}, "electron_density_of_states_mass_mₑ": 0.13, "effective_density_of_conduction_states_at_300_K_per_cm3": 1.2e+18, "conduction_bottom_at": "Γ", "distance_to_the_next_conduction_band_eV": 0.99, "hole_mass_mₑ": 1.0, "hole_masses_by_direction_mₑ": {"along a": 0.54, "along c": 1.6, "along b": 2.5}, "hole_density_of_states_mass_mₑ": 1.4, "effective_density_of_valence_states_at_300_K_per_cm3": 4.3e+19, "valence_top_at": "zone-boundary point k = (1, 0, 0)", "distance_to_the_next_valence_band_eV": 0.19}, "ground_state": {"method": "r²SCAN+rVV10", "program": "dft", "energy_above_hull_meV_per_atom": 31, "magnetic_order": "none"}, "notes_on_the_results": {"notes": ["The gap of these bands, 0.48 eV, is well under HSE06's with spin–orbit coupling, 1.06, so a light band's mass is probably too light."], "on_the_method": {"known_error": "These bands' gap is far from HSE06's, which our tests don't cover, and a light band's mass can then be off by a factor of two or more."}}, "run_times": {"this_property": ["r²SCAN+rVV10 single point with band energies, 6 runs (12 atoms, 96 k-points): from 15 s (bands at 87 k-points) to 48 s (bands at 320 k-points) on 16 vCPUs (AMD EPYC), summing to 3.3 min.", "r²SCAN+rVV10 single point with band energies (12 atoms, 96 k-points, bands at 1 k-point): 33 s on 4 vCPUs (AMD EPYC).", "BoltzTraP2, band interpolation and Boltzmann transport (12 atoms, 3 bands, 502 irreducible k-points): 17 s on 4 vCPUs (AMD EPYC).", "Together these used 56 vCPU-minutes."]}}